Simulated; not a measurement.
{"formula": "Ti4NiGaN2", "space_group": "P-6m2", "property": "magnetic ground state among collinear orders", "method": {"name": "r²SCAN", "program": "dft", "known_error": "On metals of V to Ni other than oxides and halides in our tests, it told rightly whether a magnet has a net moment or is an antiferromagnet in 82 of 96, made strong magnets' net moments 14% too large on average, and gave moments to 13 of 22 that have no magnetic order. Its competing phases and elements may have used any of our builds. Put on one zero, their energies agreed within 0.13 meV per atom in nine of ten, but about one magnetic run in fifty ended in another state."}, "notes": ["The moments are spins alone, and a site's is that within a sphere whose radius is about 0.4 of its atom's shortest bond.", "The polarisation is averaged over about 0.1 eV.", "Moments that are too large can reverse the polarisation's sign, as they do in iron.", "In our tests r²SCAN made most magnetic metals' net moments too large, a few by over half. A weak moment can be several times too large, and even a large one may not be real."], "caution": "Some of these results are doubtful; see the notes after them.", "values": {"magnetic_order": "ferromagnetic", "kind_of_order_is_decided_in_this_method": false, "net_moment_μB_per_formula_unit": 0.15, "magnetisation_T": 0.018, "site_moments_μB": {"Ni": 0.16}, "spin_polarisation_at_fermi_level_percent": 0, "list_of_orders": [{"order": "parallel spins", "energy_meV_per_magnetic_atom": 0}, {"order": "spins opposed in all of the Ni–Ni pairs at 12.94 Å", "energy_meV_per_magnetic_atom": 0.8}, {"order": "no moments", "energy_meV_per_magnetic_atom": 4.7}]}, "structure": {"cell": {"a": 2.968, "c": 12.937}, "sites": [["Ti", "2g", 0, 0, 0.3322], ["Ti", "2h", "1/3", "2/3", 0.1505], ["Ni", "1a", 0, 0, 0], ["Ga", "1d", "1/3", "2/3", 0.5], ["N", "2i", "2/3", "1/3", 0.2424]], "relaxed_in": "r²SCAN", "starting_structure": "a calculated one from the Open Quantum Materials Database"}, "ground_state": {"method": "r²SCAN", "program": "dft", "energy_above_hull_meV_per_atom": 102}, "notes_on_the_results": {"notes": ["By their coarse meshes of k-points, the list's energies can be several meV off.", "The magnetic order is undecided, since the lowest states are too close to rank with confidence. The values are for one of them. DFT often gives a metal weak moments that the real one lacks, so this one's may not be real.", "This is the lowest state found from six collinear starts. The list's distances and energies, per Ni, are from rougher runs with fewer k-points, on the structure relaxed from parallel spins. With the full k-points, and relaxed only where that promised a gain, the best other state lies 0.3 meV per Ni higher."]}}